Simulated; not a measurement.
{"formula": "Sr3Ca4", "space_group": "Immm", "property": "orbital make-up of the electronic states", "method": {"name": "r²SCAN, with Löwdin's projections of the states", "program": "our DFT code", "known_error": "In our tests on 61 crystals, our DFT code and VASP agreed within 0.05 eV on a centre and 1 point on a share nine times in ten, but another choice of orbitals often changes a share by 10 to 60% of itself, and typically moves a centre by 0.1 eV, or by 0.3 for an early metal's d and 0.7 for a metal's p."}, "notes": ["Our DFT code projects the states on free atoms' orbitals, made orthogonal by Löwdin's method, and our own script averages over energy, so counts and shares are approximate.", "Densities of states are of both spins, and are converged to about 5%, except beside narrow peaks and in dips. Those at the Fermi level are averaged over about 0.1 eV, so beside a steep edge they take in its tail.", "The rest of the states lies in shells that aren't named, such as most elements' outer s, or in no orbital, as between the atoms. Most metals' empty p shells aren't projected on, so their neighbours' counts and shares take in part of that weight.", "The empty d shells of Sr and Ca are projected on for the shares, and not for the counts.", "The d shells of Sr and Ca are wide enough to take in part of the neighbours' states, so their weight at the Fermi level can be too high."], "caution": "The crystal's structure or ground state is in some doubt; see the notes after the results.", "values": {"states_at_the_fermi_level_per_eV_per_atom": 1.07, "mean_states_per_eV_per_atom_in_ranges_from_the_fermi_level": {"−1.5 to 0 eV": 0.82, "−0.3 to 0 eV": 1.11, "0 to 0.3 eV": 1.07, "0 to 1.5 eV": 1.71}, "shares_at_the_fermi_level_percent": {"Sr 4d": 39, "Ca 3d": 34, "the rest": 27}, "states_at_the_fermi_level_per_eV_per_atom_of_its_element": {"Sr 4d": 0.98, "Ca 3d": 0.64}}, "structure": {"cell": {"a": 4.119, "b": 5.732, "c": 28.846}, "sites": [["Sr", "2a", 0, 0, 0], ["Sr", "4i", 0, 0, 0.1445], ["Ca", "4i", 0, 0, 0.2836], ["Ca", "4i", 0, 0, 0.4277]], "relaxed_in": "r²SCAN", "starting_structure": "a calculated one from the Alexandria database"}, "ground_state": {"method": "r²SCAN", "program": "our DFT code", "energy_above_hull_meV_per_atom": 25, "magnetic_order": "ferromagnetic", "kind_of_order_is_decided_in_this_method": false}, "notes_on_the_results": {"notes": ["This analysis names no shell of its elements.", "Within 1.5 eV of the Fermi level the density of states, per eV and atom and averaged over about 0.1 eV, is highest (2.27) at +0.95 eV. Within 1.5 eV of the Fermi level it is lowest (0.57) at the lower end of that range.", "The remaining notes are on the crystal's structure and ground state.", "The magnetic order is undecided, since the lowest states are too close to rank with confidence. DFT often gives a metal weak moments that the real one lacks, so this one's may not be real."]}, "run_times": {"this_property": ["Our DFT code, r²SCAN single point with density of states, 2 runs (7 atoms, 16×16×16 k-mesh for the density of states, spin-polarised): 2.9 min (9×9×9 k-mesh) and 6.5 min (13×13×13 k-mesh) on 16 vCPUs (AMD EPYC)."]}}